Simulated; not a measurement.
{"material": "amorphous Bi₅₄La₂₆Hf₂₀ oxide", "family": "optical oxide films and glasses", "design": {"base": "Bi", "second": "Hf", "second_percent": 20, "third": "La", "third_percent": 26, "fourth": null, "fourth_percent": 0}, "nominal_atomic_percent": {"Bi": 20.77, "Hf": 7.69, "La": 10.0, "O": 61.54}, "method": "One cell of this glass, which learned potentials quenched from the melt and DFT then relaxed. One cell's values scatter about the glass's. Springs kept the hot anions from pairing. So fast a quench leaves more disorder than a real glass has, and the composition may really crystallise or unmix. VASP then calculated the cells in r²SCAN+rVV10 at one k-point, without spin. A cell counts as relaxed if no force is over 0.15 eV/Å. A learned potential proposes how the ions follow a strain or a field, and directions in which it slides are pinned. That can leave one cell's modulus a fifth too high. The moduli are Voigt's averages, an upper bound. Neighbours are counted within 1.32 times the cation's usual distance to its three nearest anions, and their means are over the cations. The mean bond length averages each kind of bond's median. The formation energy is from the elements' crystals and molecules, whose runs had their own cutoff and k-meshes, with no correction. ε∞ and the Born charges are plain r²SCAN's. ε∞ and the Born charges are from our DFT code, by perturbation theory on a 3×3×3 mesh, and the ions' part of κ from its r²SCAN+rVV10 forces at one k-point. For the charges and the ions' part, our DFT code first relaxed each cell's atoms and volume again, in r²SCAN+rVV10. ε∞, the other values and any relaxed structure shown are of the cells as VASP had relaxed them. The spectrum is VASP's r²SCAN+U, with a U of 3 eV on La's 4f shell, in Dudarev's form. It is of independent electrons on a 2×2×2 mesh, with the empty bands raised by HSE06's shift from r²SCAN+U's levels. Tauc's line is fitted where α is 30,000 to 200,000 per cm, and no gap is given where it ends well below the cells' lowest transitions. The index is at 633 nm, from our DFT code's ε∞, with that spectrum's dispersion.", "check_against_measurements": {"summary": "Against measurements on dense films and bulk glasses of oxides and oxynitrides, this method's mean error, and its root-mean-square error in a change, were: density 1% low and 5% (45 cases); Young's modulus 18% low and 21% (29 cases); index 1% high and 3% (34 cases); dielectric constant κ 3% low and 37% (76 cases); Tauc gap 13% low and 23% (31 cases, and 1 with no value). Over amorphous materials of all sorts, they were 1% high and 2% for 50 bond lengths, and 1% high and 13% for 53 coordination numbers. No formation energy or thermal conductivity was compared. Those cases had ε∞, the Born charges and the forces from VASP, so the index and κ with our DFT code's haven't been compared with measurements. Those cases had no U on La, so the Tauc gap and the index with it haven't been compared with measurements.", "properties": {"density": {"bar": "met", "least_change_taken_as_resolved": "12%"}, "Young's modulus": {"bar": "missed, with an error in a change of 21% (23% among films), against a bar of 11% and 64% for predicting no change", "least_change_taken_as_resolved": "26%"}, "refractive index": {"bar": "missed, with an error in a change of 4.1% among films, against a bar of 3.5% and 19% for predicting no change", "least_change_taken_as_resolved": "7%"}, "dielectric constant κ": {"bar": "missed, with an error in a change of 37% (45% among films), against a bar of 15% and 90% for predicting no change", "least_change_taken_as_resolved": "57%"}, "Tauc gap": {"bar": "missed, with an error in a change of 23%, against a bar of 9% and 39% for predicting no change", "least_change_taken_as_resolved": "26%"}, "mean bond length": {"bar": "missed, with an error in a change of 2.7% among films, against a bar of 2% and 22% for predicting no change", "least_change_taken_as_resolved": "4%"}, "mean coordination number": {"bar": "missed, with an error in a change of 13% (15% among films), against a bar of 10% and 69% for predicting no change", "least_change_taken_as_resolved": "17%"}}}, "atoms_in_the_cell": {"Bi": 20, "Hf": 8, "La": 10, "O": 61}, "density_g_per_cm3": 8.12, "youngs_modulus_gpa": 66.416, "mean_coordination": 5.763, "mean_bond_length_angstrom": 2.323, "formation_energy_ev_per_atom": -2.513, "static_dielectric_constant": 26.7, "refractive_index": 2.273, "tauc_gap_ev": 3.233, "bulk_modulus_gpa": 51.939, "shear_modulus_gpa": 25.805, "electronic_dielectric_constant": 4.864, "hse06_gap_between_levels_at_gamma_ev": 3.473, "failures": [], "structure_from_the_learned_potential": {"cubic_cell_side_angstrom": 11.892, "positions_angstrom": {"Bi": [[8.268, 7.413, 1.878], [5.699, 8.901, 9.442], [11.731, 3.099, 3.66], [8.792, 2.781, 6.139], [1.922, 0.641, 4.947], [8.905, 9.999, 4.455], [4.769, 3.144, 10.592], [0.944, 9.835, 1.123], [10.793, 0.305, 9.988], [6.38, 0.29, 10.504], [9.785, 0.019, 1.582], [6.639, 5.949, 11.155], [3.758, 11.607, 8.323], [4.273, 7.452, 2.113], [6.333, 1.145, 3.529], [0.939, 8.359, 5.785], [8.637, 3.282, 9.503], [1.37, 2.794, 8.562], [11.619, 5.394, 7.067], [0.752, 9.118, 9.547]], "Hf": [[9.198, 6.006, 4.729], [8.805, 9.401, 10.903], [11.654, 3.175, 0.225], [6.285, 5.102, 3.73], [3.277, 5.778, 8.223], [11.26, 11.59, 6.803], [9.667, 8.056, 7.491], [2.074, 6.045, 11.13]], "La": [[5.762, 8.565, 5.758], [10.345, 6.323, 10.663], [3.094, 5.742, 5.046], [0.232, 6.281, 2.366], [3.272, 3.717, 1.796], [8.372, 3.539, 1.422], [2.37, 0.611, 11.835], [6.754, 5.605, 7.275], [7.451, 11.534, 7.059], [4.877, 2.764, 6.936]], "O": [[1.401, 7.335, 3.99], [9.623, 0.283, 8.043], [3.493, 0.825, 6.34], [8.96, 6.305, 6.762], [10.797, 10.055, 10.203], [11.115, 6.826, 8.496], [4.519, 11.313, 10.537], [6.718, 7.808, 8.039], [8.013, 5.32, 9.525], [8.362, 9.228, 6.347], [2.829, 4.068, 6.984], [6.196, 3.268, 2.885], [4.268, 5.442, 3.043], [6.953, 10.698, 4.615], [1.671, 6.59, 6.965], [7.286, 3.155, 7.622], [7.047, 8.411, 11.252], [3.632, 4.636, 11.55], [8.645, 11.254, 11.843], [0.439, 11.854, 8.573], [8.46, 5.935, 0.347], [1.472, 4.41, 3.567], [1.75, 4.797, 9.423], [9.996, 3.676, 7.932], [7.883, 4.404, 5.225], [10.078, 1.861, 0.72], [1.773, 10.153, 11.079], [2.411, 6.483, 1.224], [8.193, 1.35, 2.643], [10.062, 3.975, 11.019], [1.297, 2.471, 1.395], [4.127, 1.984, 0.495], [10.844, 4.113, 2.049], [9.135, 8.16, 9.382], [5.283, 10.221, 7.455], [7.144, 6.838, 4.755], [11.032, 9.571, 7.13], [3.234, 7.04, 9.803], [4.284, 7.88, 4.177], [11.731, 11.55, 0.594], [5.222, 4.528, 5.393], [0.605, 7.536, 10.945], [4.405, 6.768, 6.874], [4.926, 4.649, 8.72], [0.425, 5.086, 0.058], [3.154, 1.881, 9.18], [0.34, 1.465, 6.05], [6.78, 1.527, 5.548], [8.253, 5.324, 2.938], [7.286, 10.528, 9.513], [10.042, 7.168, 3.222], [9.674, 11.646, 5.431], [6.68, 3.799, 11.622], [2.372, 11.11, 1.799], [0.973, 10.834, 5.575], [6.161, 6.396, 1.808], [9.756, 8.292, 0.349], [10.636, 4.517, 4.868], [0.603, 2.106, 10.589], [11.005, 7.178, 5.809], [5.683, 0.84, 8.461]]}}, "structure_relaxed_by_dft": {"cubic_cell_side_angstrom": 11.77, "positions_angstrom": {"Bi": [[8.135, 7.359, 1.802], [5.774, 8.751, 9.263], [11.669, 3.049, 3.61], [8.729, 2.714, 6.004], [1.882, 0.552, 4.847], [8.927, 9.927, 4.333], [4.599, 3.187, 10.509], [0.847, 9.511, 0.928], [10.781, 0.36, 10.067], [6.287, 0.263, 10.491], [9.784, 0.073, 1.657], [6.537, 5.892, 11.051], [3.663, 11.422, 8.278], [4.28, 7.51, 2.034], [6.275, 0.917, 3.473], [0.81, 8.342, 5.825], [8.572, 3.205, 9.383], [1.352, 2.807, 8.38], [11.278, 5.379, 6.962], [0.636, 9.05, 9.261]], "Hf": [[9.062, 5.98, 4.634], [8.741, 9.336, 10.903], [11.628, 3.171, 0.249], [6.177, 5.011, 3.639], [3.231, 5.765, 8.156], [11.054, 11.54, 6.806], [9.306, 7.986, 7.478], [2.121, 6.094, 11.091]], "La": [[5.728, 8.532, 5.615], [10.271, 6.274, 10.554], [3.023, 5.785, 4.999], [0.203, 6.25, 2.397], [3.415, 3.514, 1.959], [8.252, 3.479, 1.375], [2.346, 0.458, 0.052], [6.675, 5.491, 7.183], [7.426, 11.477, 7.048], [4.791, 2.654, 6.849]], "O": [[1.302, 7.306, 4.051], [9.473, 0.499, 7.939], [3.519, 0.611, 6.203], [8.962, 6.082, 6.74], [10.644, 9.944, 10.131], [10.965, 6.934, 8.379], [4.496, 11.009, 10.446], [7.006, 7.77, 7.806], [7.957, 5.243, 9.384], [8.202, 9.219, 6.161], [2.735, 3.982, 6.941], [6.002, 3.225, 2.757], [4.184, 5.487, 2.971], [6.916, 10.595, 4.257], [1.677, 6.548, 6.94], [7.228, 3.015, 7.52], [6.996, 8.317, 11.312], [3.643, 4.706, 11.705], [8.531, 11.16, 0.114], [0.443, 11.648, 8.527], [8.406, 5.82, 0.31], [1.523, 4.381, 3.56], [1.859, 4.733, 9.445], [9.929, 3.594, 7.768], [7.744, 4.356, 5.138], [10.008, 1.876, 0.67], [1.744, 10.028, 10.843], [2.323, 6.942, 1.19], [8.14, 1.35, 2.654], [10.158, 3.917, 10.774], [1.287, 2.375, 1.54], [4.15, 1.851, 0.507], [10.721, 4.062, 2.021], [8.993, 8.04, 9.43], [5.29, 10.063, 7.439], [7.062, 6.793, 4.673], [10.693, 9.565, 7.204], [3.32, 7.002, 9.733], [4.161, 7.906, 4.119], [11.608, 11.418, 0.455], [5.089, 4.442, 5.299], [0.608, 7.487, 10.76], [4.479, 6.755, 6.861], [4.882, 4.585, 8.609], [0.555, 5.072, 0.193], [3.14, 1.786, 8.903], [0.434, 1.48, 6.096], [6.661, 1.44, 5.474], [8.155, 5.237, 2.878], [7.301, 10.402, 9.482], [9.908, 7.121, 3.145], [9.522, 11.636, 5.363], [6.593, 3.675, 11.375], [2.262, 10.751, 1.813], [0.71, 10.696, 5.375], [6.096, 6.204, 1.638], [9.741, 8.199, 0.437], [10.549, 4.546, 4.784], [0.706, 1.985, 10.571], [10.7, 7.294, 5.709], [5.611, 0.806, 8.452]]}}, "run_times": ["r²SCAN response to a field in our DFT code, 8 runs (96 to 104 atoms): 43 to 55 s each on one H100.", "r²SCAN+rVV10 relaxation in our DFT code, 4 runs (96 to 104 atoms): 111 to 319 s each on 8 vCPUs (AMD EPYC, Intel Xeon).", "r²SCAN+rVV10 force constants in our DFT code, along moves proposed by the learned potential PET-MAD-S 1.6, 4 runs (96 to 104 atoms): 187 to 635 s each on 8 vCPUs (AMD EPYC, Intel Xeon)."]}